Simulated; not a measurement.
{"formula": "Pb5MnSb2O11", "space_group": "Cmcm", "property": "altermagnetism and spin splitting", "method": {"name": "r²SCAN+U (U = 1.7 eV on Mn)", "program": "dft", "known_error": "Its classing of a given order agreed with a second analysis for all 137 antiferromagnets in our tests, so it is as sure as the calculated order and structure."}, "notes": ["In the calculated order, spins are opposed in all of the Mn–Mn pairs at 5.81 Å and in none at 7.36 Å. The real crystal's pattern can be another.", "The values leave out spin–orbit coupling.", "The remaining notes are on the crystal's structure and ground state.", "In our tests on oxides of divalent Mn or Ni, the gap in r²SCAN with a U was mostly too narrow, by up to 1.8 eV.", "r²SCAN+U can choose the wrong magnetic order, or give one to a crystal that really has none."], "values": {"is_altermagnet": false, "largest_spin_moment_within_a_sphere_μB": 4.31}, "structure": {"cell": {"a": 9.113, "b": 11.569, "c": 10.98}, "sites": [["Pb", "4c", 0, 0.0015, 0.25], ["Pb", "8f", 0, 0.221, 0.0242], ["Pb", "8g", 0.2261, 0.7178, 0.25], ["Mn", "4c", 0, 0.4182, 0.25], ["Sb", "8e", 0.3251, 0, 0], ["O", "4c", 0, 0.201, 0.25], ["O", "8f", 0, 0.4387, 0.6016], ["O", "16h", 0.1611, 0.3622, 0.1081], ["O", "16h", 0.1844, 0.0774, 0.1074]], "relaxed_in": "r²SCAN+U (U = 1.7 eV on Mn)", "starting_structure": "a measured one from the Crystallography Open Database"}, "ground_state": {"method": "r²SCAN+U", "program": "dft", "energy_above_hull_meV_per_atom": 0, "magnetic_order": "antiferromagnetic"}, "notes_on_the_results": {"notes": ["It isn't an altermagnet, since an inversion takes one spin's atoms to the other's, which makes the two spins' bands the same at every k-point. None of the orders that were searched is one."]}}